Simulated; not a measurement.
{"formula": "SrIn2UBr8", "space_group": "P-1", "property": "magnetic ground state among collinear orders", "method": {"name": "r²SCAN+U (U = 1 eV on uranium)", "program": "dft", "known_error": "On oxides and halides of Ce and uranium we have tested it on only two measured magnets, which are too few to give its error."}, "notes": ["The moments are spins alone, and a site's is that within a sphere whose radius is about 0.4 of its atom's shortest bond.", "A label such as Br1 counts that element's sites, in the structure's order.", "The values with spin–orbit coupling rest on a further run, with no atom moved and the spins started along c. All the others leave it out. A small change in an actinide's spin doesn't show that the coupling matters little.", "The moments on uranium are the spins alone, without the orbital moment, which opposes the spin and is usually as large or larger. The real moments on uranium, and their order, may be quite different, or they may vanish.", "In our tests on UO₂, CeO₂ and CeF₃, the gap in r²SCAN+U was about 1 to 3 eV too narrow (against the measured gaps in Chen and Kaltsoyannis, J. Phys. Chem. C 126, 11426, 2022; Lukens et al., Chemical Science, 2023; and Itoh et al., Journal of Luminescence, 2009)."], "caution": "Some of these results are doubtful; see the notes after them.", "values": {"magnetic_order": "ferromagnetic", "kind_of_order_is_decided_in_this_method": false, "net_moment_μB_per_formula_unit": 2.0, "magnetisation_T": 0.05, "site_moments_μB": {"U": 1.97, "Br1": -0.05}, "with_spin_orbit": {"sizes_of_spin_moments_μB": {"U": 1.85}, "net_spin_moment_μB_per_formula_unit": 1.9}, "without_it_on_the_same_k_points": {"sizes_of_spin_moments_μB": {"U": 1.97}, "net_spin_moment_μB_per_formula_unit": 2.0}, "list_of_orders": [{"order": "spins opposed in all of the U–U pairs at 7.34 Å, none at 7.84 Å and none at 8.96 Å", "energy_meV_per_magnetic_atom": -2.6}, {"order": "spins opposed in none of the U–U pairs at 7.34 Å, none at 7.84 Å and all at 8.96 Å", "energy_meV_per_magnetic_atom": -1.9}, {"order": "spins opposed in none of the U–U pairs at 7.34 Å, all at 7.84 Å and none at 8.96 Å", "energy_meV_per_magnetic_atom": -1.6}, {"order": "spins opposed in all of the U–U pairs at 7.34 Å, all at 7.84 Å and none at 8.96 Å", "energy_meV_per_magnetic_atom": -0.7}, {"order": "parallel spins", "energy_meV_per_magnetic_atom": 0}]}, "structure": {"cell": {"a": 7.344, "b": 7.836, "c": 8.956, "alpha": 74.84, "beta": 73.82, "gamma": 75.02}, "sites": [["Sr", "1a", 0, 0, 0], ["In", "2i", 0.4478, 0.3833, 0.2673], ["U", "1b", 0, 0, 0.5], ["Br", "2i", 0.1591, 0.6408, 0.5624], ["Br", "2i", 0.2241, 0.6189, 0.0211], ["Br", "2i", 0.2514, 0.0673, 0.6577], ["Br", "2i", 0.262, 0.0526, 0.1977]], "relaxed_in": "r²SCAN+U (U = 1 eV on uranium)", "starting_structure": "a calculated one from the Alexandria database"}, "ground_state": {"method": "r²SCAN+U", "program": "dft", "energy_above_hull_meV_per_atom": 69}, "notes_on_the_results": {"notes": ["By their coarse meshes of k-points, the list's energies can be several meV off.", "The crystal's relaxation moved far from the starting structure.", "The crystal's relaxation began in space group P2/m with 12 atoms in the primitive cell, and didn't keep that symmetry.", "The magnetic order is undecided, since the lowest states are too close to rank with confidence. One of them has opposed spins and no net moment, and the values are for another.", "This is the lowest state found from 13 collinear starts. The list's distances and energies, per U, are from rougher runs with fewer k-points, on the structure relaxed from parallel spins. With the full k-points, and relaxed only where that promised a gain, the best other state lies within 0.1 meV per U of it. The list leaves out further states, from −0.3 up.", "The electrons with a U may settle in several states, and this is the lowest that a search found in this cell. The orbitals with a U have less symmetry than the starting structure, and the atoms were free to follow. An order of f orbitals can distort a crystal far more here than it really does."]}}